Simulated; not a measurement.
{"formula": "La3BiO7", "space_group": "Cmcm", "property": "dielectric response", "method": {"name": "r²SCAN perturbation theory, at 0 K", "program": "dft", "known_error": "In our tests of r²SCAN on salts of Pb or Bi, without spin–orbit coupling, the static permittivity was typically 17% from the measured one and up to 68% (12 crystals), and no electronic permittivity under 10 was compared with a measurement."}, "notes": ["The indices and the reflectance, at normal incidence, hold well below the gap and above the vibrations, and the polarisability is by Clausius and Mossotti's relation. A single permittivity is a mean over directions, and the single index and the reflectance follow from the mean electronic permittivity. The principal indices are listed lowest first, and the birefringence is their spread.", "Tensors have x along a and y in the plane of a and b, and a Born tensor is that of the atom at its site's listed position, with a row for each direction of the field. An element's sites are numbered in the structure's order.", "The listed frequencies are harmonic, at Γ and transverse, with each degenerate set given once. Stability away from Γ wasn't calculated.", "The remaining notes are on the crystal's structure and ground state.", "The gap in r²SCAN is typically 20 to 30% too narrow, by our tests."], "values": {"static_permittivity": 32.8, "electronic_permittivity": 4.61, "ionic_permittivity": 28.1, "refractive_index": 2.15, "principal_refractive_indices": [2.112, 2.16, 2.171], "birefringence": 0.06, "reflectance_below_the_gap": 0.133, "electronic_polarisability_Å3_per_formula_unit": 22.5, "static_permittivity_tensor": [[22.0, 0, 0], [0, 51.0, 0], [0, 0, 25.2]], "electronic_permittivity_tensor": [[4.66, 0, 0], [0, 4.46, 0], [0, 0, 4.71]], "born_charges_e": [{"site": "La1", "mean": 4.14, "tensor": [[3.77, 0, 0], [0, 3.93, 0.08], [0, 0.3, 4.73]]}, {"site": "La2", "mean": 4.21, "tensor": [[4.66, 0.45, 0], [0.13, 3.94, 0], [0, 0, 4.04]]}, {"site": "Bi", "mean": 4.91, "tensor": [[4.57, 0, 0], [0, 4.88, -0.02], [0, -0.9, 5.3]]}, {"site": "O1", "mean": -2.36, "tensor": [[-2.03, 0, 0], [0, -1.58, 0], [0, 0, -3.48]]}, {"site": "O2", "mean": -2.8, "tensor": [[-2.8, -0.1, 0], [0.09, -3.0, 0], [0, 0, -2.6]]}, {"site": "O3", "mean": -2.38, "tensor": [[-2.5, 0.54, -0.18], [0.53, -2.27, 0.09], [-0.3, 0.14, -2.36]]}], "infrared_active_frequencies_cm-1": [47, 50, 82, 92, 98, 119, 121, 123, 158, 165, 180, 186, 208, 230, 246, 256, 261, 277, 299, 306, 321, 378, 393, 438, 444, 503, 539, 546, 621], "permittivity_that_each_adds": [10.6, 0.74, 0.13, 0.16, 0.65, 2.76, 0.03, 0.01, 2.39, 0.0, 0.06, 0.07, 4.0, 1.55, 0.6, 0.82, 0.01, 0.28, 1.08, 0.21, 1.19, 0.02, 0.12, 0.04, 0.17, 0.1, 0.17, 0.14, 0.09], "other_optical_frequencies_cm-1": [81, 89, 97, 108, 123, 128, 129, 129, 163, 165, 178, 184, 200, 239, 264, 268, 273, 281, 288, 309, 312, 320, 339, 348, 404, 406, 416, 476, 497, 503, 525, 583, 605, 680], "highest_polar_longitudinal_frequency_cm-1": 658}, "structure": {"cell": {"a": 11.244, "b": 7.741, "c": 7.941}, "sites": [["La", "4a", 0, 0, 0], ["La", "8g", 0.229, 0.2903, 0.25], ["Bi", "4b", 0, 0.5, 0], ["O", "4c", 0, 0.4086, 0.25], ["O", "8g", 0.1312, 0.021, 0.25], ["O", "16h", 0.1284, 0.3075, 0.535]], "relaxed_in": "r²SCAN", "starting_structure": "a guess, made by putting other elements into another crystal's structure, and relaxing or resizing it with learned potentials"}, "ground_state": {"method": "r²SCAN", "program": "dft", "energy_above_hull_meV_per_atom": 10, "magnetic_order": "none"}, "notes_on_the_results": {"notes": ["Of the 28.1 that the ions add to the mean permittivity, 10.6 comes from the vibration at 47 cm⁻¹ (kinetic energy 78% La, 12% O and 10% Bi), 4.00 from that at 208 cm⁻¹ (85% O) and 2.76 from that at 119 cm⁻¹ (69% La and 26% O). The polar vibrations' mean frequency, weighted by what each adds and taken over inverse squares, is 70 cm⁻¹.", "The lowest optical vibration's kinetic energy is 78% La, 12% O and 10% Bi, and the highest one's 99% O.", "The structure's symmetry forbids piezoelectricity.", "The remaining notes are on the crystal's structure and ground state.", "The crystal lies 10 meV per atom above another structure of this formula, one from Alexandria in space group Cmcm too but with its atoms arranged differently."]}, "run_times": {"this_property": ["r²SCAN DFPT Γ-point phonons, permittivity and Born charges with their ground state (22 atoms, 48 k-points, further k-points of its own for the field's response): 86 s on 16 vCPUs (AMD EPYC)."]}}